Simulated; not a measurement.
{"formula": "Ac4O2S3F2", "space_group": "P-3m1", "property": "effective masses", "method": {"name": "r²SCAN without spin–orbit coupling or phonons, as the bare bands' conductivity masses, averaged over each edge's carriers at 300 K", "program": "The DFT code and BoltzTraP2 26.3.1", "known_error": "In our tests against HSE06 with spin–orbit coupling, r²SCAN's mean masses were 8% off for the electrons of 12 semiconductors and 13% off for the holes of nine, which were mostly too light."}, "notes": ["A carrier's mass is the harmonic mean over directions.", "The distance to the next band is the least at one k-point, among the states within 0.1 eV of the edge.", "Spin–orbit coupling on its heavy atoms can change the masses markedly.", "The remaining notes are on the crystal's structure and ground state.", "The gap in r²SCAN is typically 20 to 30% too narrow, by our tests.", "With spin–orbit coupling a gap in r²SCAN is usually too narrow, so it needn't be nearer the real one than the gap without."], "structure": {"cell": {"a": 4.284, "c": 15.135}, "sites": [["Ac", "2d", "1/3", "2/3", 0.1329], ["Ac", "2d", "1/3", "2/3", 0.6034], ["O", "2d", "1/3", "2/3", 0.4403], ["S", "1a", 0, 0, 0], ["S", "2c", 0, 0, 0.266], ["F", "2d", "1/3", "2/3", 0.8665]], "relaxed_in": "r²SCAN", "starting_structure": "a calculated one from the Alexandria database"}, "values": {"electron_mass_mₑ": 0.83, "electron_masses_by_direction_mₑ": {"in the ab plane": 0.68, "along c": 1.5}, "electron_density_of_states_mass_mₑ": 0.83, "effective_density_of_conduction_states_at_300_K_per_cm3": 1.9e+19, "conduction_bottom_at": "Γ", "distance_to_the_next_conduction_band_eV": 0.55, "hole_mass_mₑ": 2.4, "hole_masses_by_direction_mₑ": {"in the ab plane": 2.0, "along c": 3.9}, "hole_density_of_states_mass_mₑ": 3.8, "effective_density_of_valence_states_at_300_K_per_cm3": 1.9e+20, "valence_top_at": "A", "distance_to_the_next_valence_band_eV": 0.0}, "ground_state": {"method": "r²SCAN", "program": "dft", "energy_above_hull_meV_per_atom": 11, "magnetic_order": "none"}, "notes_on_the_results": {"notes": ["Two bands meet at the valence top, to within 5 meV."]}, "run_times": {"this_property": ["r²SCAN single point with band energies, 2 runs (11 atoms, 54 k-points): 10 s (bands at 27 k-points) and 11 s (bands at 48 k-points) on 4 vCPUs (AMD EPYC).", "r²SCAN single point with band energies, 4 runs (11 atoms, 54 k-points): from 11 s (bands at 124 k-points) to 23 s (bands at 320 k-points) on 16 vCPUs (Intel Xeon), summing to 68 s.", "BoltzTraP2, band interpolation and Boltzmann transport (11 atoms, 9 bands, 291 irreducible k-points): 11 s on 4 vCPUs (Intel Xeon).", "Together these used 20 vCPU-minutes."]}}